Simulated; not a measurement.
{"formula": "NaMn3V4O12", "space_group": "C2/m", "property": "plasma frequency and Fermi velocity", "method": {"name": "r²SCAN+U (U = 1.7 eV on Mn and 1 eV on V)", "program": "The DFT code and BoltzTraP2 26.3.1", "known_error": "In our tests on 28 metals, its plasma frequencies missed the measured ones by 13% in the median and were mostly too high, most of all in the magnets Fe and FeSn, at 1.7 and 2.6 times the measured."}, "notes": ["BoltzTraP2 interpolated the bands from 2038 irreducible k-points. The sums over the Fermi surface are at 300 K, without spin–orbit coupling. The plasma frequency is Drude's, unscreened. All electrons are taken to have one mean free path λ, which isn't calculated. Correlations that make electrons heavier are left out.", "These figures depend on the U, and this method can leave a real Mott insulator metallic.", "These are the figures of the magnetic order that is given, and can change much with that order.", "The remaining notes are on the crystal's structure and ground state.", "The crystal's structure is within 0.1 Å of space group Im-3.", "r²SCAN+U can choose the wrong magnetic order, or give one to a crystal that really has none.", "With a U, an order of the d orbitals can distort a crystal far more than it really does."], "caution": "Some of these results are doubtful; see the notes after them.", "structure": {"cell": {"a": 10.368, "b": 7.376, "c": 7.32, "beta": 134.67}, "sites": [["Na", "2a", 0, 0, 0], ["Mn", "2b", 0, 0.5, 0], ["Mn", "2c", 0, 0, 0.5], ["Mn", "2d", 0, 0.5, 0.5], ["V", "4e", 0.25, 0.25, 0], ["V", "4f", 0.25, 0.25, 0.5], ["O", "4i", 0.3107, 0, 0.1288], ["O", "4i", 0.3131, 0, 0.5005], ["O", "8j", 0.0042, 0.1841, 0.313], ["O", "8j", 0.1847, 0.3065, 0.1789]], "relaxed_in": "r²SCAN+U (U = 1.7 eV on Mn and 1 eV on V)", "starting_structure": "a calculated one from the Materials Project"}, "values": {"plasma_frequency_eV": 0.82, "rms_fermi_velocity_1e5_m_per_s": 1.65, "resistivity_times_mean_free_path_1e-16_ohm_m2": 130, "lowest_plasma_frequency_eV": 0.46, "highest_plasma_frequency_eV": 1.16, "resistivity_times_mean_free_path_along_best_axis_1e-16_ohm_m2": 74.3, "resistivity_times_mean_free_path_along_worst_axis_1e-16_ohm_m2": 309, "spin_polarisation_of_current_percent": 100}, "ground_state": {"method": "r²SCAN+U", "program": "dft", "energy_above_hull_meV_per_atom": 40, "magnetic_order": "ferromagnetic", "kind_of_order_is_decided_in_this_method": false}, "notes_on_the_results": {"notes": ["The plasma frequency is 1.16 eV along b, 0.68 at 7° from a and 0.46 at 7° from the normal to the ab plane, with a root mean square of 0.82.", "The resistivity times λ is 74.3 × 10⁻¹⁶ Ω m² along b, 157 at 4° from a and 309 at 4° from the normal to the ab plane, with a harmonic mean of 130.", "The mean plasma frequency is 0.82 eV for the majority spin and 0.00 eV for the minority spin, which add in squares. In these sums the two spins have 0.09 and 0.00 states per eV and atom. With one relaxation time, the current's spin polarisation is 100%, in favour of the majority spin.", "In this method it has few carriers, whose number rests on a slight overlap of the bands, so these figures are only rough.", "The remaining notes are on the crystal's structure and ground state.", "The crystal's relaxation began in space group Im-3 with 20 atoms in the primitive cell, and didn't keep that symmetry.", "The crystal comes out as a metal with its U, which suits insulators: a U favours moments, and an order of charges or orbitals that would open a gap can be missed."]}, "run_times": {"this_property": ["r²SCAN+U single point with band energies, 11 runs (20 atoms, 500 k-points, spin-polarised): from 55 s (bands at 129 k-points) to 96 s (bands at 510 k-points) on 16 vCPUs (AMD EPYC), summing to 15 min.", "BoltzTraP2, band interpolation and Boltzmann transport, 4 runs (20 atoms, 5 bands): from 4 s (748 irreducible k-points) to 17 s (2,038 irreducible k-points) on 4 vCPUs (Intel Xeon), summing to 31 s.", "Together these used 3.9 vCPU-hours."]}}